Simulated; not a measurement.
{"formula": "La2SnSe4", "space_group": "C2/m", "property": "Bader charges", "method": {"name": "r²SCAN+rVV10, with Bader's analysis of the density", "program": "our DFT code", "known_error": "In our tests on over 100 crystals, our DFT code's and VASP's mean charges of an element differed by 0.01 e in the median, and by about 0.3 e at most, in perchlorates, where our DFT code's match a calculation with all the electrons."}, "notes": ["A Bader charge is not an oxidation state: in a salt it's usually smaller, and in an alloy it also counts how the atoms share the space.", "Our own script averages the atoms' charges, and gives any maximum of the density on a bond between two like atoms of a non-metal or metalloid to those atoms.", "The values leave out spin–orbit coupling.", "The remaining notes are on the crystal's structure and ground state.", "The gap in r²SCAN+rVV10 is typically 20 to 30% too narrow, by our tests."], "values": {"mean_charges_e": {"La": 1.84, "Sn": 0.98, "Se": -1.17}, "mean_basin_volumes_Å3": {"La": 23.0, "Sn": 24.2, "Se": 38.5}}, "structure": {"cell": {"a": 15.11, "b": 4.352, "c": 7.679, "beta": 117.2}, "sites": [["La", "4i", 0.2826, 0, 0.2888], ["Sn", "2a", 0, 0, 0], ["Se", "4i", 0.1224, 0, 0.4307], ["Se", "4i", 0.3574, 0, 0.99]], "relaxed_in": "r²SCAN+rVV10", "starting_structure": "a calculated one from the Alexandria database"}, "ground_state": {"method": "r²SCAN+rVV10", "program": "our DFT code", "energy_above_hull_meV_per_atom": 146, "magnetic_order": "none"}, "notes_on_the_results": {"notes": ["The remaining notes are on the crystal's structure and ground state.", "Another structure of this formula, one built by analogy in space group I-42d, lies 106 meV per atom below the crystal."]}, "run_times": {"this_property": ["Our DFT code, r²SCAN+rVV10 single point with Bader charges (7 atoms, 200 k-points): 32 s on 4 vCPUs (AMD EPYC)."]}}